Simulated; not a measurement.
{"formula": "Ti6CoRh", "space_group": "I4/mmm", "property": "orbital make-up of the electronic states", "method": {"name": "r²SCAN, with Löwdin's projections of the states", "program": "our DFT code", "known_error": "In our tests on 61 crystals, our DFT code and VASP agreed within 0.05 eV on a centre and 1 point on a share nine times in ten, but another choice of orbitals often changes a share by 10 to 60% of itself, and typically moves a centre by 0.1 eV, or by 0.3 for an early metal's d and 0.7 for a metal's p."}, "notes": ["Our DFT code projects the states on free atoms' orbitals, made orthogonal by Löwdin's method, and our own script averages over energy, so counts and shares are approximate.", "A shell's centre is the mean energy of the middle 80% of its filled states, over all its element's atoms, and its marks are the means around their 10% and 90% points. Its count includes its share of the bonds, so a formally empty shell has one too.", "Energies are from the Fermi level, and states are counted down to −12 eV, or −17 for Ti 3d. A shell may have gaps between its marks, so its centre is a mean and needn't be a level. Weight in a distant band can pull a mark far out, and the centre too.", "Densities of states are of both spins, and are converged to about 5%, except beside narrow peaks and in dips. Those at the Fermi level are averaged over about 0.1 eV, so beside a steep edge they take in its tail.", "The rest of the states lies in shells that aren't named, such as most elements' outer s, or in no orbital, as between the atoms. Most metals' empty p shells aren't projected on, so their neighbours' counts and shares take in part of that weight.", "The remaining notes are on the crystal's structure and ground state.", "r²SCAN puts the magnetic metals Cr, Fe and Co too low in energy beside many of their compounds, so one that has been made can seem unstable, most of all where that element is among its competing phases.", "r²SCAN can give a metal moments that are too large, or that the real one lacks, and can choose the wrong order."], "values": {"filled_shells": {"Ti 3d": {"electrons_per_atom": 2.9, "centre_eV": -1.38, "lower_mark_eV": -3.5, "upper_mark_eV": -0.3}, "Co 3d": {"electrons_per_atom": 7.8, "centre_eV": -2.34, "lower_mark_eV": -3.8, "upper_mark_eV": -1.1}, "Rh 4d": {"electrons_per_atom": 8.3, "centre_eV": -3.6, "lower_mark_eV": -4.4, "upper_mark_eV": -1.9}}, "states_at_the_fermi_level_per_eV_per_atom": 1.0, "mean_states_per_eV_per_atom_in_ranges_from_the_fermi_level": {"−1.5 to 0 eV": 1.21, "−0.3 to 0 eV": 1.13, "0 to 0.3 eV": 0.95, "0 to 1.5 eV": 1.19}, "shares_at_the_fermi_level_percent": {"Ti 3d": 78, "Co 3d": 4, "Rh 4d": 3, "the rest": 15}, "states_at_the_fermi_level_per_eV_per_atom_of_its_element": {"Ti 3d": 1.04, "Co 3d": 0.32, "Rh 4d": 0.24}}, "structure": {"cell": {"a": 4.281, "c": 13.551}, "sites": [["Ti", "4e", 0, 0, 0.2486], ["Ti", "8g", 0, 0.5, 0.1134], ["Co", "2a", 0, 0, 0], ["Rh", "2b", 0, 0, 0.5]], "relaxed_in": "r²SCAN", "starting_structure": "a calculated one from the Alexandria database"}, "ground_state": {"method": "r²SCAN", "program": "our DFT code", "energy_above_hull_meV_per_atom": 51, "magnetic_order": "antiferromagnetic"}, "notes_on_the_results": {"notes": ["Within 1.5 eV of the Fermi level the density of states, per eV and atom and averaged over about 0.1 eV, is highest (1.82) at +1.20 eV. Within 1.5 eV of the Fermi level it is lowest (0.70) at +0.35 eV."]}, "run_times": {"this_property": ["Our DFT code, r²SCAN single point with density of states (16 atoms, 192 k-points, 1,125-point k-mesh for the density of states, spin-polarised): 79 s on 16 vCPUs (AMD EPYC)."]}}